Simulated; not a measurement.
{"subject": "Diffusion of one Ga adatom on Co(0001)", "series": ["Adatoms on Co(0001), in which the adatom changes", "Ga adatoms on metals' close-packed faces, in which the substrate's metal changes"], "substrate": "The cell has Co₆₄ and one adatom, in 10.06 × 10.06 Å at 60°, and is 22.0 Å high. It was cut from the hcp crystal (a = 2.516 Å in RPBE, and r²SCAN+rVV10's c/a of 1.626), with close-packed rows along x, and its lowest 32 atoms are held. In RPBE the slab's moments of over 0.3 μB are all parallel. The clean slab was relaxed in each semilocal method, also from one random shake, which found nothing lower by over 0.02 eV. No other reconstruction was tried, whatever the real face does.", "method": {"RPBE": "Plane-wave PAW in the DFT code, with a cutoff of 420 eV (the middle of a smooth one), 3 × 3 k-points centred on Γ, Gaussian smearing of 0.15 eV extrapolated to zero, and a dipole correction. Spin is collinear, with a free moment. Each site and saddle is converged to 0.03 eV/Å on DFT's own forces, and each saddle's DFT curvature along its path is negative or nearly zero, unless a doubt says otherwise. Forces had an SCF tolerance of 1e-6 eV an atom, which is looser than the default. Each energy had the default, and the program's search for lower electronic states. In a magnetic slab that search keeps the order of the slab's moments.", "r²SCAN+rVV10": "Converged in the same way at its own lattice constant (-2.1%), with a cutoff of 510 eV. Its points began at RPBE's, and it had no search of its own for other sites or paths.", "search": "The learned potential PET-OMat-S v1.0.0, corrected to this case's 13 RPBE points, proposed the structures. From 6 unlike places it found 2 sites and traced 2 paths between sites, and 4 exchanges with one surface atom, of which DFT followed the lowest if it came within about 0.6 eV of the hops. Every energy here is DFT's, but which sites a saddle joins, and the stability of each point in other directions, rest on that corrected potential. An exchange that DFT didn't follow can still end far below the adatom's lowest site.", "left_out": "The energies have no zero-point or thermal part, and no spin–orbit coupling. The cell is neutral, and the surface has no defects but those named."}, "known_errors": ["Against 87 measured barriers on flat faces, mostly of metals, r²SCAN+rVV10's median error is 26% (0.08 eV), more often too high than too low, which misses our mark of 20%. Between cases that share an adatom or a substrate and differ by over 0.1 eV, it has the right order in 169 of 186 pairs, with a mean error of 47% of the mean difference. The measurements have errors too, and those of different laboratories sometimes differ severalfold. On the 67 that all three have, the median errors are 25% in r²SCAN+rVV10, 26% in PBEsol and 19% in RPBE.", "Against 26 measured adsorption energies of metal atoms, nearly all on metals, r²SCAN+rVV10's median error is 26% (0.53 eV; always guessing the measured median gives 15%), and it binds too strongly in 21. That misses our mark of 10%.", "A harder search from other starts, begun on another potential, was made for 24 random cases of this sort. It changed none of 31 barriers by over 0.03 eV, and 2 more had a value in only one of the searches. Rearranged structures are only met by chance, and it met one over 0.1 eV below the usual search's lowest in 1 of those cases. In one its lowest site was 1.6 eV (20%) higher.", "In 15 random cases on flat metals, two more layers with a finer k-mesh and more vacuum changed barriers by a mean of 0.01 eV (2% of their mean size) and at most 0.03 eV, and adsorption energies by a mean of 0.04 eV (1% or less of their mean size) and at most 0.14 eV. In 1 case the larger cell gave no barrier. In one more the two cells' lowest sites were unlike structures, 2.8 eV apart.", "In 11 random cases on flat metals, a wider cell changed barriers by a mean of 0.01 eV (3% of their mean size) and at most 0.07 eV, and adsorption energies by a mean of 0.04 eV (1% of their mean size) and at most 0.11 eV. In one more the two cells' lowest sites were unlike structures, 1.1 eV apart."], "meanings": "An adsorption energy is from the clean slab and the free atom, and is negative where the atom binds. A barrier for hopping is the highest saddle on the lowest route that was found from the adatom's lowest site to a copy of it, less that site's energy. A structure counts as rearranged, and not as a site, if an atom of the slab has left its place, or if the adatom lies over 2 Å below where it would touch the slab from above (by covalent radii).", "energies_eV": {"barrier for hopping, in the easiest direction": {"RPBE": 0.041, "r²SCAN+rVV10": 0.149}, "adsorption energy": {"RPBE": -2.646, "r²SCAN+rVV10": -3.453}}, "rates_per_second": {"about": "At 25, 100, 250 and 400 °C, for crossing one copy of that saddle from the site that its barrier counts from, by transition-state theory with no tunnelling or recrossing. Every method takes RPBE's prefactors, which treat the adatom alone, on a held slab, as a quantum harmonic oscillator. The prefactors haven't been checked against measurements, and an error of 0.1 eV in a barrier changes a rate 49-fold at 25 °C and 5.6-fold at 400 °C.", "hopping, in the easiest direction": {"prefactor": "1.1e12, 1.1e12, 1.1e12, 1.1e12 (from vibrations of 1.6, 1.6 and 4.0 THz at the site, and 2.3 and 4.0 THz across the saddle)", "RPBE": "2.3e11, 3.2e11, 4.6e11, 5.6e11", "r²SCAN+rVV10": "3.4e9, 1.1e10, 4.1e10, 8.7e10"}}, "routes_in_RPBE": {"barrier for hopping, in the easiest direction": "Routes of this height span the whole plane. On the corrected potential one of them has 2 moves, of 1.5 and 1.5 Å, and advances by (-2.5, 0.0) Å."}, "sites_and_saddles_in_RPBE": {"lowest site": {"place": "an fcc hollow (above no atom of the second layer)", "nearest_neighbours_A": "1 Co at 2.49, 2 Co at 2.50", "height_over_the_clean_slab's_outermost_atom_A": 2.03, "most_displaced_atom_of_the_slab": "Co, by 0.03 Å", "adatom's_Bader_charge_e": 0.24, "adatom's_Hirshfeld_moment_muB_along_the_top_layer's": -0.06, "change_in_the_work_function_eV": -0.29, "atoms_around_the_adatom_A": "Ga 0.00 0.00 0.00; Co 0.00 -1.47 -2.01; Co 1.28 0.74 -2.01; Co -1.28 0.74 -2.01; Co 2.51 -1.44 -2.02; Co -2.51 -1.44 -2.02; Co 0.00 2.90 -2.02"}, "saddle of the hop": {"energy_over_the_lowest_site_eV": 0.041, "place": "0.2 Å from a bridge", "nearest_neighbours_A": "2 Co at 2.43, 1 Co at 2.81", "height_over_the_clean_slab's_outermost_atom_A": 2.04, "most_displaced_atom_of_the_slab": "Co, by 0.05 Å", "adatom's_Bader_charge_e": 0.25, "adatom's_Hirshfeld_moment_muB_along_the_top_layer's": -0.1, "change_in_the_work_function_eV": -0.28, "adatom's_rough_share_of_the_motion_along_the_path": 0.99, "atoms_around_the_adatom_A": "Ga 0.00 0.00 0.00; Co -0.83 -1.03 -2.04; Co 0.48 1.23 -2.04; Co 1.70 -0.98 -2.01; Co -2.04 1.18 -2.01; Co 2.97 1.19 -2.03; Co 0.45 -3.16 -2.03; Co -0.81 3.37 -2.04; Co -3.32 -0.99 -2.04; Co 0.45 -0.26 -3.99"}, "other site 1": {"energy_over_the_lowest_site_eV": 0.036, "place": "an hcp hollow (above an atom of the second layer)", "nearest_neighbours_A": "1 Co at 2.49, 2 Co at 2.50", "height_over_the_clean_slab's_outermost_atom_A": 2.02, "most_displaced_atom_of_the_slab": "Co, by 0.03 Å", "adatom's_Bader_charge_e": 0.24, "adatom's_Hirshfeld_moment_muB_along_the_top_layer's": -0.1, "change_in_the_work_function_eV": -0.27, "atoms_around_the_adatom_A": "Ga 0.00 0.00 0.00; Co -1.28 -0.74 -2.01; Co 1.29 -0.74 -2.01; Co 0.00 1.48 -2.01; Co 0.00 -2.89 -2.00; Co -2.50 1.45 -2.00; Co 2.51 1.45 -2.00; Co 0.00 0.00 -3.97"}}, "clean_surface": {"work_function_eV": {"RPBE": 4.75, "r²SCAN+rVV10": 5.11}, "top_layer's_d_band_centre_from_the_Fermi_level_eV": {"RPBE": {"Co": -1.36}}, "largest_Hirshfeld_moment_of_an_atom_muB": {"RPBE": 1.77, "r²SCAN+rVV10": 1.87}}, "free_atom": {"moment_muB": {"RPBE": 1.0, "r²SCAN+rVV10": 1.0}}, "run_times": ["r²SCAN+rVV10 relaxation of a bulk metal in the DFT code (2 atoms): 14 s on 8 vCPUs (AMD EPYC).", "r²SCAN+rVV10 relaxation of a clean slab (64 atoms): 1,000 s on 16 vCPUs (AMD EPYC).", "RPBE relaxation of a bulk metal in the DFT code (2 atoms): 13 s on 8 vCPUs (AMD EPYC).", "RPBE relaxation of a clean slab, 2 runs (64 atoms): 28 to 134 s each on 16 vCPUs (AMD EPYC).", "search for sites and paths on the learned potential PET-OMat-S v1.0.0 (65 atoms): 170 s on 8 vCPUs (AMD EPYC).", "RPBE single points that steer the search in the DFT code, 3 runs (65 atoms): 68 to 180 s each on 16 vCPUs (AMD EPYC, Intel Xeon).", "search for sites and paths on the learned potential PET-OMat-S v1.0.0, corrected to the DFT points so far, 3 runs (65 atoms): 141 to 223 s each on 8 vCPUs (AMD EPYC).", "RPBE points that settle a minimum, and its search for lower states, in the DFT code, 2 runs (65 atoms): 236 to 237 s each on 16 vCPUs (AMD EPYC, Intel Xeon).", "RPBE points that settle a saddle, and its search for lower states, in the DFT code (65 atoms): 241 s on 16 vCPUs (AMD EPYC).", "RPBE single point of a clean slab, with the search for lower states, in the DFT code (64 atoms): 142 s on 16 vCPUs (AMD EPYC).", "RPBE states of a free atom in the DFT code (1 atoms): 42 s on 8 vCPUs (AMD EPYC).", "RPBE single points for the adatom's vibrations in the DFT code, 2 runs (65 atoms): 287 to 344 s each on 16 vCPUs (AMD EPYC 9755, Intel Xeon 6975P-C).", "r²SCAN+rVV10 single point of a clean slab, with the search for lower states, in the DFT code (64 atoms): 250 s on 16 vCPUs (AMD EPYC).", "r²SCAN+rVV10 states of a free atom in the DFT code (1 atoms): 92 s on 8 vCPUs (AMD EPYC).", "r²SCAN+rVV10 points that settle a minimum, and its search for lower states, in the DFT code, 2 runs (65 atoms): 507 to 658 s each on 16 vCPUs (Intel Xeon).", "r²SCAN+rVV10 points that settle a saddle, and its search for lower states, in the DFT code (65 atoms): 1,137 s on 16 vCPUs (Intel Xeon)."]}